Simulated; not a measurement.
{"material": "amorphous SiO₂/largely crystalline HfO₂ with an oxide layer of 75% La and 25% Li", "family": "dipole layers between amorphous silica and largely crystalline hafnia", "design": {"dopant": "La", "codopant": "Li", "share": 25}, "added_cations_1e14_per_cm2": {"La": 5.44, "Li": 1.81}, "method": "Learned potentials made this structure. NEP89 quenched the two films, and PET-MAD relaxed them, and then, with every mass set to 25 u, melted the middle of the stack at 5000 K, held it at 3200 K for 4.5 ps, cooled it to 1400 K in 9 ps and then to 100 K, and relaxed it. r²SCAN at 500 eV (PAW, Γ point, dipole correction) then relaxed it for up to 12 steps, towards 0.12 eV/Å. Atoms tagged 0 stayed where the potentials put them, and those tagged 2 moved as one body. The undoped stacks' and crystalline oxides' values were calculated beforehand in the DFT code, with the same PAW files. A threshold shift is the vacuum step of a blank, which is the same stack with a layer of HfO₂, less this stack's.", "check_against_measurements": "This method missed its check: for six elements, differences between mean shifts were 0.32 V off, where 0.25 was allowed and predicting no change gives 0.44. That supports a large change's direction, and not its size. The other quantities are unchecked. No measured shift was compared for Li.", "limits": "There is no silicon channel, gate metal or fixed charge, and the layer was put at the interface by hand. The potentials have no explicit long-range electrostatics. PET-MAD's energies favour large dipoles more than r²SCAN's do, so it probably exaggerates differences between layers. The slab's free faces can set its gap. The melt's height is fixed by an assumed volume for each oxide, which the added thickness mostly repeats.", "note": "This is one small glass. Its step scatters from glass to glass by 0.6 to 1.2 V, depending on the layer, so only the mean of many is a prediction. A state's shares are as the DFT code divides it among the atoms, and another division would give other shares.", "zero_of_the_shifts": "The blank only adds HfO₂ to HfO₂, which should shift nothing, yet its vacuum step lies 0.26 ± 0.05 V from that of the stack with no layer, for an unknown cause. So the zero of these shifts is unsure by about that much, and those from the blank were mostly more negative than the measured ones.", "threshold_shift_of_all_cells_V": {"mean": -0.738, "standard_error": 0.068, "cells": 127, "mean_from_the_stack_with_no_layer": -0.471}, "r2SCAN": {"vacuum_step_hafnia_less_silica_eV": -0.807, "slab_gap_eV": 4.327, "highest_filled_state_shares": {"O": 0.94, "Si": 0.02, "Hf": 0.0, "Li": 0.01, "La": 0.04}, "lowest_empty_state_shares": {"O": 0.43, "Si": 0.0, "Hf": 0.51, "Li": 0.0, "La": 0.06}, "threshold_shift_V": -0.853, "largest_force_left_eV_per_angstrom": 0.118, "dopants": {"La": {"effective_coordination_number": 5.69, "oxygen_bond_angstrom": 2.447, "share_of_its_oxygens_on_Si": 0.38, "share_of_its_oxygens_on_Hf": 0.65}, "Li": {"effective_coordination_number": 2.97, "oxygen_bond_angstrom": 1.964, "share_of_its_oxygens_on_Si": 0.83, "share_of_its_oxygens_on_Hf": 0.17}}, "Si_O_Si_bridges": 43, "oxygens_on_one_Si": 10, "O_O_bonds": 0}, "structure_from_the_learned_potentials": {"cell_angstrom": [10.5, 10.5, 29.0], "elements": "O O O O O O Si O O O O Si O Si O O O O O O Si Si O O O Si O O Si Si O O Si O O O Si Si O O O Si O Si O Si O O O O O Si Si Si O O Si Si O Si O Si O Si O O O Si O O O Si O Hf Hf O O Hf O Hf Hf O O Hf O O Hf O O O O O Hf Hf Hf O O O O O O Hf O Hf O O O Hf O Hf O Hf Hf Hf O O Hf O O O O O O Hf O O O O O O O O Hf O O O Hf Hf O O Hf Hf O O O O Li La O La O O O O O La La La O O Li La", "tags": "011100101001001010101011100101000010110010110100011001110010010011011101122211221122222221111111222122221222111221111121211112221121122121222111111111111111111111", "positions_angstrom": [[5.513, 0.102, 5.573], [9.549, 0.547, 9.788], [1.884, 5.53, 13.65], [6.146, 7.333, 10.591], [1.048, 9.253, 6.337], [4.401, 6.578, 8.461], [4.35, 3.646, 9.711], [0.268, 1.223, 5.532], [5.679, 0.811, 12.521], [9.171, 1.807, 7.518], [7.974, 6.078, 5.404], [6.734, 10.208, 13.087], [6.774, 4.021, 6.382], [9.333, 6.546, 8.146], [9.709, 8.7, 11.086], [2.059, 8.61, 8.65], [1.353, 7.197, 10.817], [5.366, 3.629, 8.464], [9.484, 6.502, 9.757], [2.837, 3.448, 9.024], [5.071, 7.686, 9.433], [8.251, 4.642, 6.183], [4.446, 4.837, 10.763], [8.101, 10.419, 12.157], [8.22, 4.528, 13.795], [6.03, 10.327, 8.587], [4.247, 4.987, 6.419], [6.435, 0.37, 10.042], [10.263, 1.562, 8.671], [2.262, 8.435, 10.222], [8.074, 7.434, 7.591], [4.642, 2.486, 6.165], [9.298, 1.867, 5.898], [9.106, 3.44, 5.461], [0.016, 0.556, 12.172], [2.879, 0.58, 6.072], [6.106, 1.568, 11.12], [1.889, 4.044, 13.043], [4.71, 0.629, 8.047], [7.489, 8.835, 5.477], [7.419, 4.137, 18.108], [4.408, 0.924, 6.457], [3.406, 3.533, 13.415], [1.672, 0.565, 11.932], [7.22, 0.104, 7.534], [8.637, 6.09, 13.485], [5.75, 8.758, 8.35], [9.016, 5.047, 7.572], [2.831, 7.26, 6.516], [2.034, 1.723, 10.891], [4.778, 2.341, 10.628], [1.318, 0.357, 6.452], [1.547, 7.996, 7.243], [1.689, 3.12, 10.163], [0.762, 2.995, 13.576], [1.656, 4.216, 11.37], [7.268, 7.373, 6.158], [4.265, 6.544, 6.839], [9.833, 6.38, 12.412], [5.257, 3.793, 6.851], [1.049, 0.831, 7.989], [5.943, 7.319, 12.232], [5.643, 7.14, 6.197], [7.098, 10.354, 5.922], [2.403, 0.528, 13.317], [3.843, 8.173, 10.413], [0.276, 7.023, 7.526], [9.435, 10.276, 11.212], [0.599, 2.331, 18.971], [0.253, 2.914, 9.424], [8.124, 0.929, 5.26], [10.214, 7.16, 11.044], [7.218, 2.557, 15.817], [0.468, 1.887, 23.309], [0.469, 7.142, 23.307], [5.722, 3.04, 23.731], [4.718, 6.482, 12.823], [8.032, 0.706, 16.305], [9.223, 8.291, 23.732], [9.22, 9.726, 22.204], [0.427, 0.389, 19.456], [9.72, 1.093, 15.262], [2.214, 8.289, 23.734], [7.468, 7.143, 23.312], [7.468, 0.637, 21.723], [3.968, 0.637, 21.721], [2.219, 4.476, 22.211], [5.719, 8.291, 23.74], [9.219, 5.849, 23.681], [5.707, 4.752, 20.096], [7.103, 10.453, 14.611], [0.904, 10.169, 17.709], [7.633, 4.715, 15.938], [2.298, 8.658, 17.227], [7.314, 0.538, 19.562], [9.144, 4.641, 20.027], [7.472, 3.364, 21.916], [3.969, 5.888, 21.726], [0.472, 5.88, 21.728], [3.872, 4.775, 18.029], [0.47, 3.354, 21.918], [3.968, 7.139, 23.312], [5.716, 0.599, 23.678], [2.218, 9.724, 22.202], [2.28, 4.718, 20.129], [0.469, 8.604, 21.909], [2.222, 5.847, 23.682], [5.72, 4.48, 22.206], [5.716, 7.087, 19.163], [4.101, 0.374, 19.621], [5.828, 1.839, 19.703], [5.718, 9.728, 22.208], [9.223, 4.478, 22.21], [7.347, 5.778, 19.392], [6.421, 0.345, 17.616], [3.841, 7.385, 16.577], [2.211, 3.532, 18.361], [5.661, 4.739, 15.344], [2.217, 3.036, 23.739], [3.917, 9.526, 18.193], [3.969, 3.362, 21.921], [0.746, 7.416, 16.784], [2.291, 7.2, 19.217], [4.024, 6.031, 19.593], [8.388, 9.197, 16.849], [9.218, 0.597, 23.676], [3.97, 8.611, 21.923], [0.468, 0.63, 21.724], [9.357, 7.054, 18.975], [8.674, 1.538, 18.241], [7.468, 5.89, 21.728], [3.414, 1.931, 18.587], [9.29, 7.49, 16.934], [9.219, 3.039, 23.736], [5.717, 5.849, 23.68], [2.349, 3.308, 16.39], [7.469, 1.893, 23.305], [0.596, 6.191, 19.604], [7.468, 8.611, 21.921], [2.218, 0.594, 23.674], [3.968, 1.889, 23.307], [9.441, 3.472, 18.308], [0.585, 4.83, 18.187], [2.2, 10.182, 20.139], [5.956, 8.814, 12.86], [7.31, 6.618, 12.734], [3.348, 9.596, 13.969], [1.547, 1.252, 15.47], [1.9, 9.702, 11.095], [3.315, 5.416, 15.513], [5.826, 9.758, 20.09], [7.215, 2.629, 11.613], [2.627, 9.731, 15.627], [7.5, 6.415, 17.255], [8.784, 6.601, 15.018], [5.512, 4.16, 12.849], [5.49, 2.844, 17.675], [9.078, 2.35, 13.458], [9.174, 10.078, 20.066], [9.418, 3.95, 16.416], [3.125, 5.971, 11.707], [5.779, 8.469, 17.287]]}, "structure_after_r2SCAN": {"cell_angstrom": [10.5, 10.5, 29.0], "elements": "O O O O O O Si O O O O Si O Si O O O O O O Si Si O O O Si O O Si Si O O Si O O O Si Si O O O Si O Si O Si O O O O O Si Si Si O O Si Si O Si O Si O Si O O O Si O O O Si O Hf Hf O O Hf O Hf Hf O O Hf O O Hf O O O O O Hf Hf Hf O O O O O O Hf O Hf O O O Hf O Hf O Hf Hf Hf O O Hf O O O O O O Hf O O O O O O O O Hf O O O Hf Hf O O Hf Hf O O O O Li La O La O O O O O La La La O O Li La", "tags": "011100101001001010101011100101000010110010110100011001110010010011011101122211221122222221111111222122221222111221111121211112221121122121222111111111111111111111", "positions_angstrom": [[5.513, 0.102, 5.573], [9.536, 0.568, 9.776], [2.093, 5.66, 13.388], [6.219, 7.293, 10.537], [1.048, 9.253, 6.337], [4.401, 6.578, 8.461], [4.346, 3.652, 9.71], [0.268, 1.223, 5.532], [5.823, 0.968, 12.564], [9.171, 1.807, 7.518], [7.974, 6.078, 5.404], [6.753, 10.203, 13.024], [6.774, 4.021, 6.382], [9.333, 6.546, 8.146], [9.81, 8.728, 11.002], [2.059, 8.61, 8.65], [1.417, 7.165, 10.729], [5.366, 3.629, 8.464], [9.483, 6.503, 9.742], [2.837, 3.448, 9.024], [5.108, 7.664, 9.423], [8.251, 4.642, 6.183], [4.466, 4.855, 10.742], [8.127, 10.373, 12.114], [8.115, 4.805, 13.501], [6.03, 10.327, 8.587], [4.247, 4.987, 6.419], [6.422, 0.336, 10.054], [10.263, 1.562, 8.671], [2.317, 8.42, 10.206], [8.074, 7.434, 7.591], [4.642, 2.486, 6.165], [9.298, 1.867, 5.898], [9.106, 3.44, 5.461], [0.065, 0.573, 12.125], [2.879, 0.58, 6.072], [6.18, 1.596, 11.07], [1.992, 4.124, 12.92], [4.71, 0.629, 8.047], [7.489, 8.835, 5.477], [7.636, 4.213, 17.742], [4.408, 0.924, 6.457], [3.489, 3.569, 13.301], [1.705, 0.577, 11.834], [7.22, 0.104, 7.534], [8.732, 6.31, 13.321], [5.75, 8.758, 8.35], [9.016, 5.047, 7.572], [2.831, 7.26, 6.516], [2.0, 1.675, 10.716], [4.819, 2.355, 10.63], [1.318, 0.357, 6.452], [1.547, 7.996, 7.243], [1.663, 3.118, 10.096], [0.856, 3.142, 13.526], [1.646, 4.202, 11.284], [7.268, 7.373, 6.158], [4.265, 6.544, 6.839], [9.985, 6.384, 12.314], [5.257, 3.793, 6.851], [1.049, 0.831, 7.989], [6.074, 7.434, 12.177], [5.643, 7.14, 6.197], [7.098, 10.354, 5.922], [2.533, 0.686, 13.153], [3.891, 8.132, 10.419], [0.276, 7.023, 7.526], [9.473, 10.284, 11.198], [0.82, 2.397, 18.558], [0.222, 2.955, 9.362], [8.124, 0.929, 5.26], [10.298, 7.187, 10.958], [7.457, 2.531, 15.278], [0.732, 1.989, 22.947], [0.733, 7.244, 22.946], [5.985, 3.142, 23.369], [5.041, 6.426, 12.854], [8.233, 0.74, 16.002], [9.486, 8.394, 23.37], [9.483, 9.829, 21.842], [0.686, 0.472, 19.11], [9.875, 1.076, 14.943], [2.477, 8.392, 23.372], [7.732, 7.246, 22.95], [7.732, 0.74, 21.361], [4.232, 0.74, 21.359], [2.483, 4.578, 21.849], [5.983, 8.394, 23.378], [9.483, 5.952, 23.319], [5.954, 4.843, 19.75], [7.082, 10.187, 14.574], [1.144, 10.238, 17.362], [7.815, 4.911, 15.701], [2.594, 8.762, 16.904], [7.551, 0.682, 19.224], [9.391, 4.717, 19.65], [7.736, 3.466, 21.554], [4.232, 5.991, 21.364], [0.736, 5.983, 21.366], [4.11, 4.848, 17.711], [0.734, 3.457, 21.556], [4.232, 7.242, 22.95], [5.98, 0.702, 23.316], [2.481, 9.827, 21.84], [2.517, 4.806, 19.779], [0.732, 8.707, 21.547], [2.485, 5.95, 23.32], [5.984, 4.583, 21.844], [5.967, 7.183, 18.853], [4.373, 0.484, 19.27], [6.062, 1.965, 19.349], [5.982, 9.83, 21.846], [9.486, 4.58, 21.848], [7.567, 5.851, 19.082], [6.597, 0.481, 17.298], [4.119, 7.477, 16.296], [2.459, 3.605, 18.042], [5.834, 4.701, 15.279], [2.48, 3.139, 23.377], [4.184, 9.578, 17.915], [4.233, 3.465, 21.56], [1.04, 7.524, 16.41], [2.552, 7.284, 18.868], [4.288, 6.142, 19.236], [8.659, 9.305, 16.666], [9.481, 0.699, 23.314], [4.233, 8.714, 21.561], [0.732, 0.733, 21.362], [9.692, 7.195, 18.694], [8.877, 1.654, 17.856], [7.731, 5.992, 21.366], [3.643, 1.983, 18.18], [9.601, 7.625, 16.703], [9.483, 3.142, 23.374], [5.981, 5.952, 23.318], [2.562, 3.412, 16.088], [7.733, 1.996, 22.943], [0.88, 6.255, 19.26], [7.732, 8.714, 21.559], [2.481, 0.697, 23.312], [4.232, 1.992, 22.945], [9.679, 3.569, 17.916], [0.822, 4.909, 17.807], [2.46, 10.288, 19.782], [5.757, 8.973, 12.622], [7.598, 7.254, 12.694], [3.731, 9.902, 13.689], [1.714, 1.318, 15.283], [1.97, 9.666, 11.103], [3.492, 5.538, 15.28], [6.104, 9.871, 19.735], [7.33, 2.655, 11.436], [3.016, 9.89, 15.375], [7.774, 6.555, 17.028], [9.008, 6.68, 14.864], [5.617, 4.061, 12.757], [5.694, 2.892, 17.211], [9.174, 2.575, 13.366], [9.43, 10.203, 19.711], [9.575, 4.011, 16.0], [3.296, 6.073, 11.753], [6.059, 8.607, 16.95]]}, "run_times": ["melt and quench of 2 cells with the learned potential PET-MAD, 64 runs (162 atoms): 2,010 to 5,324 s each on 4 vCPUs (AMD EPYC, Intel Xeon).", "r²SCAN relaxation, 127 runs (162 atoms): 122 to 1,111 s each on 16 vCPUs (AMD EPYC, Intel Xeon).", "HSE06 single point, 4 runs (162 atoms): 418 to 564 s each on 16 vCPUs (AMD EPYC)."]}